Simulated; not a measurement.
{"formula": "Ti4SiN3", "space_group": "P6_3/mmc", "property": "lattice thermal conductivity", "of": {"temperature_K": 300}, "method": {"name": "the phonons' Boltzmann equation with three-phonon, four-phonon and isotope scattering but none by electrons, and wave-like tunnelling between branches, on forces from r²SCAN", "program": "The DFT code, phono3py 4.13 and FourPhonon 1.3, with our own scripts for the force constants", "known_error": "In our test on six metals, against the lattice's part in published calculations that have the electrons' scattering, three came within 15% and three were about 2 to 4 times too high, and four carbides and nitrides that we checked for their high values were 4 to 9 times too high."}, "notes": ["The crystal is taken as perfectly ordered, and any mixing of its elements on one kind of site, as in a solid solution, would usually lower the conductivity, and greatly if their masses differ widely.", "The conductivity is a mean over directions, for the perfect lattice as it is at 0 K, whether or not that survives to this temperature.", "The force constants were fitted to the forces in 54 randomly displaced supercells, without the long-range forces of Born charges, which need a gap.", "In r²SCAN the crystal has no gap, or one of under 0.1 eV. Heat that electrons carry, which is most of a good metal's, is left out, and so is their scattering of phonons. In our test, InAs, InSb and black phosphorus, whose calculated gaps are under 0.1 eV, came within 13% of their measured conductivities. Cu, TiC and θ-TaN came within 15% of the lattice's part in published calculations that have that scattering, but W was 4 times as high. Al was about 2 to 3.5 times as high as published even without it.", "The strongest bonds set the cubic forces' share, which says little of a loosely held atom.", "The carriers' medians are weighted by the heat that each mode carries, and that of the free path needn't be the product of the other two. These medians follow whichever modes still carry the heat, so more scattering can raise them.", "Branches are counted from the lowest at each wavevector.", "The phonons' mesh has 507 wavevectors, and a listed mode's share of the heat is that of all its equivalent wavevectors together. The modes nearest Γ also stand for the longer waves that the mesh misses, so their shares, and those of the lowest frequencies, depend on the mesh.", "Tunnelling between branches is in the conductivity, and is left out of the shares of the heat and of the medians. Tunnelling isn't calculated again for any figure in grains, with one isotope or without four-phonon scattering.", "The grains' walls are taken to scatter every phonon.", "The heat capacity and the diffusivity too are the vibrations' alone.", "The supercells' electrons are smeared by 0.2 eV, which weakens any anomaly that comes from the Fermi surface.", "Wavevectors q are in the reciprocal axes of the conventional cell."], "values": {"conductivity_W_per_m_K": 15, "conductivity_by_axis_W_per_m_K": {"a": 16, "b": 16, "c": 13}, "isotopically_pure_conductivity_W_per_m_K": 15, "conductivity_in_100_nm_grains_W_per_m_K": 9.5, "lattice_thermal_diffusivity_mm2_per_s": 5.0, "isochoric_heat_capacity_MJ_per_m3_K": 2.9, "heat_carriers": {"median_free_path_nm": 39, "median_speed_km_per_s": 4.2, "median_lifetime_ps": 9.3, "percent_of_heat_capacity_that_carries_half_the_heat": 1.3}, "frequency_below_which_heat_is_carried_cm-1": {"50%": 136, "90%": 240}, "percent_of_heat_by_frequency_cm-1": {"0 to 50": 8, "50 to 100": 34, "100 to 150": 13, "150 to 200": 22, "200 to 250": 15, "250 to 300": 7, "over 300": 2}, "percent_of_heat_by_branch": {"1": 10, "2": 10, "3": 14, "4": 4, "5": 11, "6": 9, "7 to 48": 42}, "modes_that_carry_the_most_heat": [{"branch": 3, "at": "q = (0, 0, 1/3)", "equivalent_wavevectors": 2, "frequency_cm-1": 45, "speed_km_per_s": 9.1, "lifetime_ps": 120, "percent_of_heat": 6.2}, {"branch": 5, "at": "q = (1/13, 0, 1/3)", "equivalent_wavevectors": 12, "frequency_cm-1": 98, "speed_km_per_s": 8.6, "lifetime_ps": 11, "percent_of_heat": 5.5}, {"branch": 2, "at": "q = (1/13, 0, 1/3)", "equivalent_wavevectors": 12, "frequency_cm-1": 58, "speed_km_per_s": 5.0, "lifetime_ps": 29, "percent_of_heat": 5.2}, {"branch": 1, "at": "q = (1/13, 0, 1/3)", "equivalent_wavevectors": 12, "frequency_cm-1": 58, "speed_km_per_s": 5.1, "lifetime_ps": 22, "percent_of_heat": 4.1}, {"branch": 1, "at": "q = (1/13, 0, 0)", "equivalent_wavevectors": 6, "frequency_cm-1": 50, "speed_km_per_s": 4.9, "lifetime_ps": 28, "percent_of_heat": 3.0}, {"branch": 2, "at": "q = (1/13, 0, 0)", "equivalent_wavevectors": 6, "frequency_cm-1": 59, "speed_km_per_s": 5.8, "lifetime_ps": 17, "percent_of_heat": 2.5}, {"branch": 9, "at": "q = (1/13, 1/13, 1/3)", "equivalent_wavevectors": 12, "frequency_cm-1": 154, "speed_km_per_s": 5.5, "lifetime_ps": 17, "percent_of_heat": 2.2}, {"branch": 3, "at": "q = (1/13, 0, 1/3)", "equivalent_wavevectors": 12, "frequency_cm-1": 69, "speed_km_per_s": 4.0, "lifetime_ps": 31, "percent_of_heat": 2.1}], "heat_capacity_weighted_anharmonic_linewidth_percent_of_frequency": 1.2, "cubic_forces_at_classical_thermal_displacements_percent_of_harmonic": 14, "four_phonon_percent_of_heat_carrying_phonons_scattering": 4, "tunnelling_percent_of_conductivity": 2}, "structure": {"cell": {"a": 2.99, "c": 22.504}, "sites": [["Ti", "4e", 0, 0, 0.1604], ["Ti", "4f", "1/3", "2/3", 0.0552], ["Si", "2c", "1/3", "2/3", 0.25], ["N", "2a", 0, 0, 0], ["N", "4f", "1/3", "2/3", 0.6088]], "relaxed_in": "r²SCAN", "starting_structure": "a calculated one from the Open Quantum Materials Database"}, "ground_state": {"method": "r²SCAN", "program": "dft", "energy_above_hull_meV_per_atom": 32, "magnetic_order": "none"}, "notes_on_the_results": {"notes": ["The conductivity would be 6% higher without four-phonon scattering, and unchanged in the relaxation-time approximation.", "Our own correction for the longest sound waves, which phono3py's mesh samples poorly, gives 9% of the conductivity.", "A separate calculation of its harmonic spectrum, by frozen waves, found no imaginary mode at its own wavevectors."]}, "run_times": {"this_property": ["Drawing of randomly displaced supercells: 1 s on 4 vCPUs (AMD EPYC).", "r²SCAN single point, 58 runs: from 45 s (48 atoms, 50 k-points) to 4.2 min (80 atoms, 70 k-points) on 16 vCPUs, summing to 2.0 h.", "phono3py and FourPhonon, phonon Boltzmann transport with three-phonon scattering and randomly sampled four-phonon processes, after a fit of force constants to given forces (16 atoms, 507 three-phonon q-points): 6.0 min on 16 vCPUs (AMD EPYC).", "Together these used 34 vCPU-hours."]}}